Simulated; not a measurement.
{"formula": "ThO2", "space_group": "Fm-3m", "property": "the thermal expansion, the Grüneisen parameter, and the volume and bulk modulus when warm", "method": {"name": "quasi-harmonic phonons, starting from the crystal as relaxed in r²SCAN", "program": "The DFT code; the learned potential PET-MAD; the learned potential PET-OMat", "settings": {"functional": "PBEsol", "axes": false}, "run_in": "PBEsol", "by_quantity": ["bulk modulus: PBEsol, Reuss's bound at 300 K, on the crystal relaxed again in that", "Grüneisen parameter, linear thermal expansion: PBEsol, quasi-harmonic to first order, at 300 K, on the crystal relaxed again in that", "heat capacity: PBEsol, quasi-harmonic to first order, at constant pressure, with the electrons' part, if any, at 300 K, on the crystal relaxed again in that", "mean linear thermal expansion: PBEsol, quasi-harmonic to first order, on the crystal relaxed again in that"], "in_general": "Phonons at a few wavevectors are calculated with the crystal pulled and pushed, after relaxing it in the chosen functional. Grüneisen's relation gives the expansion, at the volume of 0 K. Further anharmonicity and magnetic disorder are left out. For 50 simple crystals at 300 K, PBEsol and r²SCAN were typically 5–10% off measurement, and one time in ten a quarter off (Adachi, 2009; Corruccini and Gniewek, 1961; others). The DFT code gives the forces and stresses. Our own scripts take the compliance and the phonons by finite differences, and sum over the modes. Learned potentials, on structures that they relaxed, usually guide the choice of wavevectors and swelling.", "caveats": ["Learned potentials only chose its wavevectors and screened its stability.", "This first-order formula was chosen here over the full quasi-harmonic one because it matched measured expansions better, and this crystal may have been among those compared."]}, "values": {"mean_linear_thermal_expansion_at_300_K_by_PBEsol_in_10⁻⁶/K": 8.1, "mean_linear_thermal_expansion_from_300_to_1000_K_by_PBEsol_in_10⁻⁶/K": 9.1, "mean_Grüneisen_parameter_at_300_K_by_PBEsol": 2.05, "thermal_pressure_coefficient_at_300_K_by_PBEsol_in_MPa/K": 4.86, "Reuss_bulk_modulus_at_300_K_by_PBEsol_in_GPa": "195.9 (and 203.1 at 0 K without vibrations)", "heat_capacity_at_constant_pressure_at_300_K_by_PBEsol_in_J/(K·mol_of_atoms)": 20.8, "volume_at_300_K_with_vibrations_by_PBEsol_in_Å³_per_atom": "14.45 (and 14.30 without them)", "mean_linear_thermal_expansion_at_300_K_in_the_full_quasi-harmonic_approximation_by_PBEsol_in_10⁻⁶/K": 8.5, "share_of_the_positive_part_of_the_expansion_at_300_K_that_modes_with_a_negative_Grüneisen_parameter_cancel_by_PBEsol_in_%": 0}, "structure": {"cell": {"a": 5.602}, "sites": [["Th", "4a", 0, 0, 0], ["O", "8c", 0.25, 0.25, 0.25]], "relaxed_in": "r²SCAN", "starting_structure": "a measured one from the Crystallography Open Database"}, "notes_on_the_results": {"notes": ["Thermal expansion, quasi-harmonic to first order, in the DFT code with PBEsol, after relaxing the crystal again in that method, to 14.30 Å³ per atom. The phonons are frozen waves at 5 special wavevectors, in supercells of up to 12 atoms, with the crystal pulled and pushed by up to 0.8%. The wavevectors were chosen by the learned potentials PET-MAD and PET-OMat, which give 8.2 and 9.4 × 10⁻⁶/K for the mean coefficient, on structures that the potentials relaxed and DFT didn't. In our tests such a set typically missed a denser one's mean coefficient by 1%, and one time in ten by 4%.", "At 300 K the mean linear coefficient is 8.1 × 10⁻⁶/K. The mean coefficient is 3.8 at 100 K, 6.9 at 200 K, 8.7 at 400 K, 9.0 at 500 K, 9.3 at 700 K, 9.4 at 1000 K and 9.5 at 1300 K, and averages 9.1 from 300 to 1000 K. The modes and the stiffness are kept as at 0 K, so a real crystal's coefficient usually rises further when hot.", "At 300 K the coefficient is the mean Grüneisen parameter, 2.05, times the heat capacity, 2.37 J/(K cm³), over three times the bulk modulus, 199.0 GPa by Reuss's bound, all at the volume that zero-point motion gives at 0 K. The first two multiply to the thermal pressure coefficient, by which the pressure rises at fixed volume: 4.86 MPa/K. The full quasi-harmonic approximation, which lets the crystal soften as it swells and here, as a simplification, takes each frequency as a straight line in the strain, gives 8.5 × 10⁻⁶/K, and in insulators tends to overshoot.", "The lowest third of the modes, at 126 cm⁻¹ on average and with 96% of their kinetic energy on Th, have a Grüneisen parameter of 2.05, and add 3.2 × 10⁻⁶/K to the mean coefficient. For the middle third (304 cm⁻¹, 97% on O) those are 2.58 and 3.5, and for the highest (473 cm⁻¹, 99% on O) 1.38 and 1.5. In our test, a finer set of wavevectors typically moved such a parameter by under 0.1, but by up to 0.4, and a frequency by up to 6%. No mode at these wavevectors has a negative Grüneisen parameter.", "Zero-point motion changes the static crystal's volume by +0.57%, and warming to 300 K by a further +0.44%, which makes 14.45 Å³ per atom. That takes the bulk modulus from the static crystal's 203.1 GPa to 195.9. The heat capacity at 300 K is 20.5 J/(K·mol of atoms) at constant volume, and 20.8 at constant pressure.", "The calculated modes' frequencies follow, in cm⁻¹ at the volume of 0 K, with each one's Grüneisen parameter under an even pressure in brackets. At q = (1/4, 1/4, 1/4), which stands for 12.5% of the zone: 2 × 72 (1.06), 128 (2.24), 2 × 300 (2.59), 423 (1.44), 2 × 427 (1.53), 551 (1.17). At q = (1/2, 0, 0), which stands for 12.5% of the zone: 2 × 78 (2.19), 158 (1.15), 2 × 267 (3.16), 357 (1.93), 2 × 443 (1.43), 573 (1.12). At q = (3/4, 1/4, 1/4), which stands for 37.5% of the zone: 104 (2.27), 129 (2.27), 177 (2.25), 274 (2.86), 301 (2.55), 305 (2.20), 420 (1.49), 441 (1.32), 564 (1.16). At q = (1/2, 1/2, 0), which stands for 25.0% of the zone: 96 (1.83), 123 (2.36), 163 (2.04), 252 (3.45), 356 (1.75), 364 (1.83), 374 (1.84), 451 (1.28), 554 (1.19). At W, which stands for 12.5% of the zone: 114 (2.78), 2 × 167 (1.92), 224 (4.03), 249 (3.49), 2 × 370 (1.69), 460 (1.25), 568 (1.17). Here q is in the reciprocal axes of the conventional cell.", "In DFT the crystal is stable at the wavevectors that were calculated, near the volume that zero-point motion gives it, and hasn't been tested elsewhere. It is stable throughout the zone in the learned potentials PET-MAD and PET-OMat, on structures that the potentials relaxed and DFT didn't. Left out are defects, melting and other changes of phase, and any anharmonicity beyond the modes' shift with strain."], "on_the_method": {"caveats": ["The wavevectors were chosen by the learned potentials PET-MAD and PET-OMat, which give 8.2 and 9.4 × 10⁻⁶/K for the mean coefficient, on structures that the potentials relaxed and DFT didn't. In our tests such a set typically missed a denser one's mean coefficient by 1%, and one time in ten by 4%.", "For the middle third (304 cm⁻¹, 97% on O) those are 2.58 and 3.5, and for the highest (473 cm⁻¹, 99% on O) 1.38 and 1.5. In our test, a finer set of wavevectors typically moved such a parameter by under 0.1, but by up to 0.4, and a frequency by up to 6%."]}}, "run_times": {"this_calculation": ["PBEsol single point, 26 runs: from 3 s (3 atoms, 6×6×6 k-mesh) to 25 s (12 atoms, 4×4×4 k-mesh) on 4 vCPUs, summing to 5.0 min.", "PBEsol relaxation (3 atoms, 6×6×6 k-mesh, 5 steps): 4 s on 4 vCPUs (Intel Xeon).", "The learned potential PET-MAD, relaxation, and quasi-harmonic phonons in supercells (3-atom unit cell): 39 s on 4 vCPUs (Intel Xeon).", "The learned potential PET-OMat, relaxation, and quasi-harmonic phonons in supercells (3-atom unit cell): 25 s on 4 vCPUs (Intel Xeon).", "Together these used 25 vCPU-minutes."]}}